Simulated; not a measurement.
{"formula": "PbInI2Cl", "space_group": "Cmcm", "property": "spin–orbit splittings at the band edges", "method": {"name": "r²SCAN with spin–orbit coupling", "program": "dft", "known_error": "In our tests on 11 semiconductors with no atom heavier than tellurium, r²SCAN's split-off energies were typically 5% under the measured ones (in Carrier and Wei, arXiv:cond-mat/0403409), while its gaps are usually too narrow, and its spin splittings have had only one test against measurement (Sakano et al., arXiv:1205.3005)."}, "notes": ["The bands, and so the gap, were made self-consistent with spin–orbit coupling, with no atom moved.", "The crystal has an inversion, which with time reversal keeps every level twofold, so no band's spins are split.", "Coordinates of k are in the reciprocal axes of the conventional cell.", "The remaining notes are on the crystal's structure and ground state.", "Without spin–orbit coupling, the gap in r²SCAN+rVV10 of a halide of Tl or Pb is typically about 10% too narrow.", "With spin–orbit coupling a gap in r²SCAN+rVV10 is usually too narrow, so it needn't be nearer the real one than the gap without."], "values": {"r²SCAN_gap_without_the_coupling_eV": 2.41, "r²SCAN_gap_with_the_coupling_eV": 1.75, "valence_top_at": "near k = (0, 1, 0.17)", "conduction_bottom_at": "zone-boundary point k = (0, 1, 0)", "valence_spin_splitting_meV": 0, "valence_spin_splitting_coefficient_α_eV_Å": 0, "conduction_spin_splitting_meV": 0, "conduction_spin_splitting_coefficient_α_eV_Å": 0}, "structure": {"cell": {"a": 4.586, "b": 14.895, "c": 10.758}, "sites": [["Pb", "4a", 0, 0, 0], ["In", "4c", 0, 0.2804, 0.25], ["I", "8f", 0, 0.3557, 0.5611], ["Cl", "4c", 0, 0.9242, 0.25]], "relaxed_in": "r²SCAN+rVV10", "starting_structure": "a calculated one from the Alexandria database"}, "ground_state": {"method": "r²SCAN+rVV10", "program": "dft", "energy_above_hull_meV_per_atom": 35, "magnetic_order": "none"}, "notes_on_the_results": {"notes": ["Without the coupling, neither edge is a threefold level that lies clear of the other bands, so no split-off energy is given."]}, "run_times": {"this_property": ["r²SCAN single point, 2 runs (10 atoms): 11 s (45 k-points) and 19 s (120 k-points) on 4 vCPUs (Intel Xeon).", "r²SCAN single point with band energies, 2 runs (10 atoms, 45 k-points): 15 s (bands at 20 k-points) and 36 s (bands at 50 k-points) on 4 vCPUs (Intel Xeon).", "r²SCAN+SOC single point with band energies (10 atoms, 45 k-points, with a search for the band edges over many further k-points): 26 s on 16 vCPUs (Intel Xeon).", "Together these used 12 vCPU-minutes."]}}